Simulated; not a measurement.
{"series": "ZrO2 with 2 N on anion sites and 1 anion vacancy, in a cell of 32 formula units, as a (001) film", "what_changes": "the strain", "about": "These values are gathered from the members' own records, and the series may have further members that aren't given here. A pair of members is compared in the methods that have both. The methods disagree on it if two put it in opposite orders, each by more than any stated margin, and it's otherwise too close to tell if one is within that margin. Signs are counted likewise. A percentage is null where the mean size is within the margin. Agreement between methods doesn't show that they're right.", "quantities": [{"quantity": "the monoclinic (P2₁/c) phase's energy over that of the polar phase in the film's named orientation, in meV per formula unit", "methods_and_checks": ["DFT, from structures that the learned potential PET-MAD proposed. Each semilocal functional has its own relaxations, and any other method is a single point on those of r²SCAN+rVV10. A film is a bulk cell, strained from its own composition's stress-free polar phase. This phase takes its lowest orientation on that plane in r²SCAN+rVV10, while the polar one that it's set against isn't turned. The other methods mostly keep that orientation, which needn't be their lowest. The nearest checks against measurements follow, for r²SCAN+rVV10. The tetragonal phase's energy over the monoclinic's at 0 K, against the heats of that change in hot HfO2 and ZrO2: 28% too high on 2 values (mark 30%); the change is 98% off. This missed our marks. Whether the dopants with which one lab found a high remanent polarisation (Y, La, Sr, Ba, Nd, Sm and Er) favour polar over monoclinic HfO2, at 6.25%, more than those with a low one (Al, Ga, In, Mg, Co and Ni): 42 of 42 pairs go the right way. This met our marks. The order within either group wasn't tested. Which way HfO2's phases move with more Y, Sr, Ba, Mg or Ce, against experiment: 5 of 6 go the right way. This met our marks. The wrong one is Mg's."], "members": [{"member": "-2%", "r²SCAN+rVV10": -28.7, "r²SCAN": -43.6, "PBEsol": -43.2, "LDA": -29.5, "HSE06": -53.0}, {"member": "0%", "r²SCAN+rVV10": -35.1, "r²SCAN": -48.7, "PBEsol": -50.9, "LDA": -39.1, "HSE06": -59.8}, {"member": "2%", "r²SCAN+rVV10": -72.5, "r²SCAN": -88.1, "PBEsol": -88.5, "LDA": -77.5, "HSE06": -106.8}], "agreement": {"margin": 2.0, "all methods": {"on_each_member's_sign": {"agree": 3, "disagree": 0}, "on_each_pair's_order": {"agree": 3, "disagree": 0}}, "r²SCAN against r²SCAN+rVV10": {"on_each_member's_sign": {"agree": 3, "disagree": 0}, "on_each_pair's_order": {"agree": 3, "disagree": 0}, "mean_difference": -14.7, "mean_absolute_difference_as_percent_of_the_mean_size": 32.4, "mean_absolute_difference_in_changes_between_members_as_percent_of_their_mean_size": 4.6}, "PBEsol against r²SCAN+rVV10": {"on_each_member's_sign": {"agree": 3, "disagree": 0}, "on_each_pair's_order": {"agree": 3, "disagree": 0}, "mean_difference": -15.4, "mean_absolute_difference_as_percent_of_the_mean_size": 34.0, "mean_absolute_difference_in_changes_between_members_as_percent_of_their_mean_size": 3.4}, "LDA against r²SCAN+rVV10": {"on_each_member's_sign": {"agree": 3, "disagree": 0}, "on_each_pair's_order": {"agree": 3, "disagree": 0}, "mean_difference": -3.27, "mean_absolute_difference_as_percent_of_the_mean_size": 7.2, "mean_absolute_difference_in_changes_between_members_as_percent_of_their_mean_size": 9.6}, "HSE06 against r²SCAN+rVV10": {"on_each_member's_sign": {"agree": 3, "disagree": 0}, "on_each_pair's_order": {"agree": 3, "disagree": 0}, "mean_difference": -27.8, "mean_absolute_difference_as_percent_of_the_mean_size": 61.1, "mean_absolute_difference_in_changes_between_members_as_percent_of_their_mean_size": 22.8}}}, {"quantity": "the tetragonal (P4₂/nmc) phase's energy over that of the polar phase in the film's named orientation, in meV per formula unit", "methods_and_checks": ["DFT, from structures that the learned potential PET-MAD proposed. Each semilocal functional has its own relaxations, and any other method is a single point on those of r²SCAN+rVV10. A film is a bulk cell, strained from its own composition's stress-free polar phase. This phase takes its lowest orientation on that plane in r²SCAN+rVV10, while the polar one that it's set against isn't turned. The other methods mostly keep that orientation, which needn't be their lowest. The nearest checks against measurements follow, for r²SCAN+rVV10. The tetragonal phase's energy over the monoclinic's at 0 K, against the heats of that change in hot HfO2 and ZrO2: 28% too high on 2 values (mark 30%); the change is 98% off. This missed our marks. Whether the dopants with which one lab found a high remanent polarisation (Y, La, Sr, Ba, Nd, Sm and Er) favour polar over monoclinic HfO2, at 6.25%, more than those with a low one (Al, Ga, In, Mg, Co and Ni): 42 of 42 pairs go the right way. This met our marks. The order within either group wasn't tested. Which way HfO2's phases move with more Y, Sr, Ba, Mg or Ce, against experiment: 5 of 6 go the right way. This met our marks. The wrong one is Mg's."], "members": [{"member": "-2%", "r²SCAN+rVV10": -0.3, "r²SCAN": 6.6, "PBEsol": 1.0, "LDA": -19.5, "HSE06": 9.3}, {"member": "0%", "r²SCAN+rVV10": 18.7, "r²SCAN": 22.7, "PBEsol": 21.4, "LDA": 9.1, "HSE06": 25.6}, {"member": "2%", "note": "Its own record lists a doubt. The cell that is listed as tetragonal is so only on average. It has distorted with the cell's own period, and only 0% of the Hf and Zr that could have eight bonds keep them. An undistorted tetragonal phase would lie higher.", "r²SCAN+rVV10": -11.5, "r²SCAN": -26.9, "PBEsol": -27.9, "LDA": -12.8, "HSE06": -42.9}], "agreement": {"margin": 2.0, "all methods": {"on_each_member's_sign": {"agree": 2, "disagree": 1}, "on_each_pair's_order": {"agree": 2, "disagree": 1}}, "r²SCAN against r²SCAN+rVV10": {"on_each_member's_sign": {"agree": 2, "disagree": 0, "too_close_to_tell": 1}, "on_each_pair's_order": {"agree": 3, "disagree": 0}, "mean_difference": -1.5, "mean_absolute_difference_as_percent_of_the_mean_size": 86.2, "mean_absolute_difference_in_changes_between_members_as_percent_of_their_mean_size": 73.8}, "PBEsol against r²SCAN+rVV10": {"on_each_member's_sign": {"agree": 2, "disagree": 0, "too_close_to_tell": 1}, "on_each_pair's_order": {"agree": 3, "disagree": 0}, "mean_difference": -4.13, "mean_absolute_difference_as_percent_of_the_mean_size": 66.9, "mean_absolute_difference_in_changes_between_members_as_percent_of_their_mean_size": 63.2}, "LDA against r²SCAN+rVV10": {"on_each_member's_sign": {"agree": 2, "disagree": 0, "too_close_to_tell": 1}, "on_each_pair's_order": {"agree": 2, "disagree": 1}, "mean_difference": -10.0, "mean_absolute_difference_as_percent_of_the_mean_size": 98.7, "mean_absolute_difference_in_changes_between_members_as_percent_of_their_mean_size": 59.3}, "HSE06 against r²SCAN+rVV10": {"on_each_member's_sign": {"agree": 2, "disagree": 0, "too_close_to_tell": 1}, "on_each_pair's_order": {"agree": 3, "disagree": 0}, "mean_difference": -4.97, "mean_absolute_difference_as_percent_of_the_mean_size": 157.0, "mean_absolute_difference_in_changes_between_members_as_percent_of_their_mean_size": 135.8}}}, {"quantity": "the best-oriented polar phase's energy over that of the polar phase in the film's named orientation, in meV per formula unit", "methods_and_checks": ["DFT, from structures that the learned potential PET-MAD proposed. Each semilocal functional has its own relaxations, and any other method is a single point on those of r²SCAN+rVV10. A film is a bulk cell, strained from its own composition's stress-free polar phase. This phase takes its lowest orientation on that plane in r²SCAN+rVV10, while the polar one that it's set against isn't turned. The other methods mostly keep that orientation, which needn't be their lowest. The nearest checks against measurements follow, for r²SCAN+rVV10. The tetragonal phase's energy over the monoclinic's at 0 K, against the heats of that change in hot HfO2 and ZrO2: 28% too high on 2 values (mark 30%); the change is 98% off. This missed our marks. Whether the dopants with which one lab found a high remanent polarisation (Y, La, Sr, Ba, Nd, Sm and Er) favour polar over monoclinic HfO2, at 6.25%, more than those with a low one (Al, Ga, In, Mg, Co and Ni): 42 of 42 pairs go the right way. This met our marks. The order within either group wasn't tested. Which way HfO2's phases move with more Y, Sr, Ba, Mg or Ce, against experiment: 5 of 6 go the right way. This met our marks. The wrong one is Mg's."], "members": [{"member": "-2%", "r²SCAN+rVV10": -26.3, "r²SCAN": -25.0, "PBEsol": -25.1, "LDA": -26.9, "HSE06": -22.6}, {"member": "0%", "r²SCAN+rVV10": 0.0, "r²SCAN": 0.0, "PBEsol": 0.0, "LDA": 0.0, "HSE06": 0.0}, {"member": "2%", "r²SCAN+rVV10": -15.1, "r²SCAN": -14.9, "PBEsol": -14.0, "LDA": -13.8, "HSE06": -16.0}], "agreement": {"margin": 2.0, "all methods": {"on_each_member's_sign": {"agree": 2, "disagree": 0, "too_close_to_tell": 1}, "on_each_pair's_order": {"agree": 3, "disagree": 0}}, "r²SCAN against r²SCAN+rVV10": {"on_each_member's_sign": {"agree": 2, "disagree": 0, "too_close_to_tell": 1}, "on_each_pair's_order": {"agree": 3, "disagree": 0}, "mean_difference": 0.5, "mean_absolute_difference_as_percent_of_the_mean_size": 3.6, "mean_absolute_difference_in_changes_between_members_as_percent_of_their_mean_size": 4.9}, "PBEsol against r²SCAN+rVV10": {"on_each_member's_sign": {"agree": 2, "disagree": 0, "too_close_to_tell": 1}, "on_each_pair's_order": {"agree": 3, "disagree": 0}, "mean_difference": 0.767, "mean_absolute_difference_as_percent_of_the_mean_size": 5.6, "mean_absolute_difference_in_changes_between_members_as_percent_of_their_mean_size": 4.6}, "LDA against r²SCAN+rVV10": {"on_each_member's_sign": {"agree": 2, "disagree": 0, "too_close_to_tell": 1}, "on_each_pair's_order": {"agree": 3, "disagree": 0}, "mean_difference": 0.233, "mean_absolute_difference_as_percent_of_the_mean_size": 4.6, "mean_absolute_difference_in_changes_between_members_as_percent_of_their_mean_size": 7.2}, "HSE06 against r²SCAN+rVV10": {"on_each_member's_sign": {"agree": 2, "disagree": 0, "too_close_to_tell": 1}, "on_each_pair's_order": {"agree": 3, "disagree": 0}, "mean_difference": 0.933, "mean_absolute_difference_as_percent_of_the_mean_size": 11.1, "mean_absolute_difference_in_changes_between_members_as_percent_of_their_mean_size": 17.5}}}, {"quantity": "the polar phase's gap, in eV", "methods_and_checks": ["DFT, from structures that the learned potential PET-MAD proposed. Each semilocal functional has its own relaxations, and any other method is a single point on those of r²SCAN+rVV10. A film is a bulk cell, strained from its own composition's stress-free polar phase. The gap counts a defect's level. The nearest checks against measurements follow. The HSE06 gap, against a film of Hf0.5Zr0.5O2: 6% too high on 1 value (mark 10%). This met our marks."], "members": [{"member": "-2%", "r²SCAN+rVV10": 3.74, "r²SCAN": 3.79, "PBEsol": 3.32, "LDA": 3.31, "HSE06": 4.73}, {"member": "0%", "r²SCAN+rVV10": 3.68, "r²SCAN": 3.72, "PBEsol": 3.3, "LDA": 3.27, "HSE06": 4.64}, {"member": "2%", "r²SCAN+rVV10": 3.48, "r²SCAN": 3.55, "PBEsol": 3.13, "LDA": 3.08, "HSE06": 4.45}], "agreement": {"margin": 0.03, "all methods": {"on_each_member's_sign": {"agree": 3, "disagree": 0}, "on_each_pair's_order": {"agree": 2, "disagree": 0, "too_close_to_tell": 1}}, "r²SCAN against r²SCAN+rVV10": {"on_each_member's_sign": {"agree": 3, "disagree": 0}, "on_each_pair's_order": {"agree": 3, "disagree": 0}, "mean_difference": 0.0533, "mean_absolute_difference_as_percent_of_the_mean_size": 1.5, "mean_absolute_difference_in_changes_between_members_as_percent_of_their_mean_size": 11.5}, "PBEsol against r²SCAN+rVV10": {"on_each_member's_sign": {"agree": 3, "disagree": 0}, "on_each_pair's_order": {"agree": 2, "disagree": 0, "too_close_to_tell": 1}, "mean_difference": -0.383, "mean_absolute_difference_as_percent_of_the_mean_size": 10.6, "mean_absolute_difference_in_changes_between_members_as_percent_of_their_mean_size": 26.9}, "LDA against r²SCAN+rVV10": {"on_each_member's_sign": {"agree": 3, "disagree": 0}, "on_each_pair's_order": {"agree": 3, "disagree": 0}, "mean_difference": -0.413, "mean_absolute_difference_as_percent_of_the_mean_size": 11.4, "mean_absolute_difference_in_changes_between_members_as_percent_of_their_mean_size": 11.5}, "HSE06 against r²SCAN+rVV10": {"on_each_member's_sign": {"agree": 3, "disagree": 0}, "on_each_pair's_order": {"agree": 3, "disagree": 0}, "mean_difference": 0.973, "mean_absolute_difference_as_percent_of_the_mean_size": 26.8, "mean_absolute_difference_in_changes_between_members_as_percent_of_their_mean_size": 11.5}}}, {"quantity": "the barrier to uniform reversal by the tetragonal structure, in meV per formula unit", "methods_and_checks": ["DFT, from structures that the learned potential PET-MAD proposed. Each semilocal functional has its own relaxations, and any other method is a single point on those of r²SCAN+rVV10. A film is a bulk cell, strained from its own composition's stress-free polar phase. A barrier is its top over the starting state, so it leaves out the larger climb from any lower structure on the way. Barriers have no measured values. The nearest checks against measurements follow, for r²SCAN+rVV10. The steepest slope of a uniform reversal's energy against its polarisation, on the route where it's least, against the coercive fields along c of (111) HfO2 films with Ce, Y or Zr: 7.7 times as large on 5 values (mark 50%). This missed our marks. Films switch by nuclei and moving walls."], "members": [{"member": "-2%", "r²SCAN+rVV10": 33.9, "r²SCAN": 34.5, "PBEsol": 31.9, "LDA": 26.0, "HSE06": 32.2}, {"member": "0%", "r²SCAN+rVV10": 34.3, "r²SCAN": 34.3, "PBEsol": 34.5, "LDA": 31.0, "HSE06": 33.9}, {"member": "2%", "note": "Its own record lists a doubt. In r²SCAN+rVV10 the band by the tetragonal structure passes through a structure 29 meV per formula unit below both polar states. The barrier that is given counts from the start, and the climb out of that structure is larger. In r²SCAN the band by the tetragonal structure falls into another phase, and has its top between two forms of that, so its top (26.5 meV per formula unit) isn't counted as this route's barrier. In PBEsol the band by the tetragonal structure falls into another phase, and has its top between two forms of that, so its top (28.6 meV per formula unit) isn't counted as this route's barrier.", "r²SCAN+rVV10": 25.3, "LDA": 33.6, "HSE06": 12.1}], "agreement": {"margin": 2.0, "all methods": {"on_each_member's_sign": {"agree": 3, "disagree": 0}, "on_each_pair's_order": {"agree": 0, "disagree": 2, "too_close_to_tell": 1}}, "LDA against r²SCAN+rVV10": {"on_each_member's_sign": {"agree": 3, "disagree": 0}, "on_each_pair's_order": {"agree": 0, "disagree": 2, "too_close_to_tell": 1}, "mean_difference": -0.967, "mean_absolute_difference_as_percent_of_the_mean_size": 20.9, "mean_absolute_difference_in_changes_between_members_as_percent_of_their_mean_size": 180.0}, "HSE06 against r²SCAN+rVV10": {"on_each_member's_sign": {"agree": 3, "disagree": 0}, "on_each_pair's_order": {"agree": 2, "disagree": 0, "too_close_to_tell": 1}, "mean_difference": -5.1, "mean_absolute_difference_as_percent_of_the_mean_size": 16.4, "mean_absolute_difference_in_changes_between_members_as_percent_of_their_mean_size": 142.2}, "r²SCAN against r²SCAN+rVV10": {"on_each_member's_sign": {"agree": 2, "disagree": 0}, "on_each_pair's_order": {"agree": 0, "disagree": 0, "too_close_to_tell": 1}, "mean_difference": 0.3, "mean_absolute_difference_as_percent_of_the_mean_size": 0.9, "mean_absolute_difference_in_changes_between_members_as_percent_of_their_mean_size": null}, "PBEsol against r²SCAN+rVV10": {"on_each_member's_sign": {"agree": 2, "disagree": 0}, "on_each_pair's_order": {"agree": 0, "disagree": 0, "too_close_to_tell": 1}, "mean_difference": -0.9, "mean_absolute_difference_as_percent_of_the_mean_size": 3.2, "mean_absolute_difference_in_changes_between_members_as_percent_of_their_mean_size": null}}}, {"quantity": "the barrier to uniform reversal across the cation planes, in meV per formula unit", "methods_and_checks": ["DFT, from structures that the learned potential PET-MAD proposed. Each semilocal functional has its own relaxations, and any other method is a single point on those of r²SCAN+rVV10. A film is a bulk cell, strained from its own composition's stress-free polar phase. A barrier is its top over the starting state, so it leaves out the larger climb from any lower structure on the way. Barriers have no measured values. The nearest checks against measurements follow, for r²SCAN+rVV10. The steepest slope of a uniform reversal's energy against its polarisation, on the route where it's least, against the coercive fields along c of (111) HfO2 films with Ce, Y or Zr: 7.7 times as large on 5 values (mark 50%). This missed our marks. Films switch by nuclei and moving walls."], "members": [{"member": "-2%", "r²SCAN+rVV10": 128.5, "r²SCAN": 136.8, "PBEsol": 128.4, "LDA": 131.7, "HSE06": 153.9}, {"member": "0%", "r²SCAN+rVV10": 149.6, "r²SCAN": 160.1, "PBEsol": 151.4, "LDA": 151.4, "HSE06": 179.5}, {"member": "2%", "r²SCAN+rVV10": 155.4, "r²SCAN": 169.9, "PBEsol": 154.8, "LDA": 147.7, "HSE06": 191.4}], "agreement": {"margin": 2.0, "all methods": {"on_each_member's_sign": {"agree": 3, "disagree": 0}, "on_each_pair's_order": {"agree": 2, "disagree": 1}}, "r²SCAN against r²SCAN+rVV10": {"on_each_member's_sign": {"agree": 3, "disagree": 0}, "on_each_pair's_order": {"agree": 3, "disagree": 0}, "mean_difference": 11.1, "mean_absolute_difference_as_percent_of_the_mean_size": 7.7, "mean_absolute_difference_in_changes_between_members_as_percent_of_their_mean_size": 23.0}, "PBEsol against r²SCAN+rVV10": {"on_each_member's_sign": {"agree": 3, "disagree": 0}, "on_each_pair's_order": {"agree": 3, "disagree": 0}, "mean_difference": 0.367, "mean_absolute_difference_as_percent_of_the_mean_size": 0.6, "mean_absolute_difference_in_changes_between_members_as_percent_of_their_mean_size": 8.9}, "LDA against r²SCAN+rVV10": {"on_each_member's_sign": {"agree": 3, "disagree": 0}, "on_each_pair's_order": {"agree": 2, "disagree": 1}, "mean_difference": -0.9, "mean_absolute_difference_as_percent_of_the_mean_size": 2.9, "mean_absolute_difference_in_changes_between_members_as_percent_of_their_mean_size": 40.5}, "HSE06 against r²SCAN+rVV10": {"on_each_member's_sign": {"agree": 3, "disagree": 0}, "on_each_pair's_order": {"agree": 3, "disagree": 0}, "mean_difference": 30.4, "mean_absolute_difference_as_percent_of_the_mean_size": 21.1, "mean_absolute_difference_in_changes_between_members_as_percent_of_their_mean_size": 39.4}}}, {"quantity": "the barrier on the lowest free path found, in meV per formula unit", "methods_and_checks": ["DFT, from structures that the learned potential PET-MAD proposed. Each semilocal functional has its own relaxations, and any other method is a single point on those of r²SCAN+rVV10. A film is a bulk cell, strained from its own composition's stress-free polar phase. A barrier is its top over the starting state, so it leaves out the larger climb from any lower structure on the way. On a free path the rows of atoms needn't reverse in step, so its barrier depends on the cell's size. The main method is r²SCAN+rVV10. The other methods have only the saddle that is highest in the main one. Barriers have no measured values. The nearest checks against measurements follow, for r²SCAN+rVV10. The steepest slope of a uniform reversal's energy against its polarisation, on the route where it's least, against the coercive fields along c of (111) HfO2 films with Ce, Y or Zr: 7.7 times as large on 5 values (mark 50%). This missed our marks. Films switch by nuclei and moving walls."], "members": [{"member": "-2%", "r²SCAN+rVV10": 29.8, "r²SCAN": 30.7, "PBEsol": 27.8, "LDA": 22.1, "HSE06": 28.8}, {"member": "0%", "note": "Its rows are in step at its top.", "r²SCAN+rVV10": 32.3, "r²SCAN": 33.0, "PBEsol": 32.9, "LDA": 28.2, "HSE06": 33.9}, {"member": "2%", "note": "Its own record lists a doubt. In PET-MAD the free path passes through a structure 54 meV per formula unit below both polar states. The barrier that is given counts from the start, and the climb out of that structure is larger. The structure found as the free path's top lies no higher than an end of its path in HSE06 (6.4 meV per formula unit), so it's no top there, and isn't given as a barrier.", "r²SCAN+rVV10": 18.8, "r²SCAN": 13.0, "PBEsol": 15.1, "LDA": 22.2}], "agreement": {"margin": 2.0, "all methods": {"on_each_member's_sign": {"agree": 3, "disagree": 0}, "on_each_pair's_order": {"agree": 2, "disagree": 0, "too_close_to_tell": 1}}, "r²SCAN against r²SCAN+rVV10": {"on_each_member's_sign": {"agree": 3, "disagree": 0}, "on_each_pair's_order": {"agree": 3, "disagree": 0}, "mean_difference": -1.4, "mean_absolute_difference_as_percent_of_the_mean_size": 9.1, "mean_absolute_difference_in_changes_between_members_as_percent_of_their_mean_size": 49.6}, "PBEsol against r²SCAN+rVV10": {"on_each_member's_sign": {"agree": 3, "disagree": 0}, "on_each_pair's_order": {"agree": 3, "disagree": 0}, "mean_difference": -1.7, "mean_absolute_difference_as_percent_of_the_mean_size": 7.8, "mean_absolute_difference_in_changes_between_members_as_percent_of_their_mean_size": 31.9}, "LDA against r²SCAN+rVV10": {"on_each_member's_sign": {"agree": 3, "disagree": 0}, "on_each_pair's_order": {"agree": 2, "disagree": 0, "too_close_to_tell": 1}, "mean_difference": -2.8, "mean_absolute_difference_as_percent_of_the_mean_size": 18.8, "mean_absolute_difference_in_changes_between_members_as_percent_of_their_mean_size": 82.2}, "HSE06 against r²SCAN+rVV10": {"on_each_member's_sign": {"agree": 2, "disagree": 0}, "on_each_pair's_order": {"agree": 1, "disagree": 0}, "mean_difference": 0.3, "mean_absolute_difference_as_percent_of_the_mean_size": 4.2, "mean_absolute_difference_in_changes_between_members_as_percent_of_their_mean_size": 104.0}}}, {"quantity": "the polarisation that reverses by the tetragonal structure, in μC/cm²", "methods_and_checks": ["DFT, from structures that the learned potential PET-MAD proposed. Each semilocal functional has its own relaxations, and any other method is a single point on those of r²SCAN+rVV10. A film is a bulk cell, strained from its own composition's stress-free polar phase. The nearest checks against measurements follow, for r²SCAN+rVV10. The polarisation by the tetragonal route, against spontaneous ones inferred from Y-doped HfO2 films: 12% off on 3 values (mark 20%). This met our marks. That polarisation, against √3 times the remanent one of (111) HfO2 films with Ce, Y or Zr: 2.1 times as large on 5 values (mark 20%); the changes are 46% off; 2 of 2 go the right way. This missed our marks. A remanent value counts only the part of a film that is polar and switches."], "members": [{"member": "-2%", "r²SCAN+rVV10": 55.1, "r²SCAN": 54.0, "PBEsol": 55.6, "LDA": 55.8}, {"member": "0%", "r²SCAN+rVV10": 49.1, "r²SCAN": 47.4, "PBEsol": 49.9, "LDA": 51.4}, {"member": "2%", "r²SCAN+rVV10": 41.8, "r²SCAN": 39.2, "PBEsol": 43.0, "LDA": 46.1}], "agreement": {"margin": 0.3, "all methods": {"on_each_member's_sign": {"agree": 3, "disagree": 0}, "on_each_pair's_order": {"agree": 3, "disagree": 0}}, "r²SCAN against r²SCAN+rVV10": {"on_each_member's_sign": {"agree": 3, "disagree": 0}, "on_each_pair's_order": {"agree": 3, "disagree": 0}, "mean_difference": -1.8, "mean_absolute_difference_as_percent_of_the_mean_size": 3.7, "mean_absolute_difference_in_changes_between_members_as_percent_of_their_mean_size": 11.3}, "PBEsol against r²SCAN+rVV10": {"on_each_member's_sign": {"agree": 3, "disagree": 0}, "on_each_pair's_order": {"agree": 3, "disagree": 0}, "mean_difference": 0.833, "mean_absolute_difference_as_percent_of_the_mean_size": 1.7, "mean_absolute_difference_in_changes_between_members_as_percent_of_their_mean_size": 5.3}, "LDA against r²SCAN+rVV10": {"on_each_member's_sign": {"agree": 3, "disagree": 0}, "on_each_pair's_order": {"agree": 3, "disagree": 0}, "mean_difference": 2.43, "mean_absolute_difference_as_percent_of_the_mean_size": 5.0, "mean_absolute_difference_in_changes_between_members_as_percent_of_their_mean_size": 27.1}}}, {"quantity": "the polarisation that reverses across the cation planes, in μC/cm²", "methods_and_checks": ["DFT, from structures that the learned potential PET-MAD proposed. Each semilocal functional has its own relaxations, and any other method is a single point on those of r²SCAN+rVV10. A film is a bulk cell, strained from its own composition's stress-free polar phase. The nearest checks against measurements follow, for r²SCAN+rVV10. The polarisation by the tetragonal route, against spontaneous ones inferred from Y-doped HfO2 films: 12% off on 3 values (mark 20%). This met our marks. That polarisation, against √3 times the remanent one of (111) HfO2 films with Ce, Y or Zr: 2.1 times as large on 5 values (mark 20%); the changes are 46% off; 2 of 2 go the right way. This missed our marks. A remanent value counts only the part of a film that is polar and switches."], "members": [{"member": "-2%", "r²SCAN+rVV10": 65.2, "r²SCAN": 65.7, "PBEsol": 65.3, "LDA": 66.9}, {"member": "0%", "r²SCAN+rVV10": 66.5, "r²SCAN": 67.5, "PBEsol": 66.2, "LDA": 66.6}, {"member": "2%", "r²SCAN+rVV10": 69.2, "r²SCAN": 71.2, "PBEsol": 68.7, "LDA": 67.3}], "agreement": {"margin": 0.3, "all methods": {"on_each_member's_sign": {"agree": 3, "disagree": 0}, "on_each_pair's_order": {"agree": 2, "disagree": 0, "too_close_to_tell": 1}}, "r²SCAN against r²SCAN+rVV10": {"on_each_member's_sign": {"agree": 3, "disagree": 0}, "on_each_pair's_order": {"agree": 3, "disagree": 0}, "mean_difference": 1.17, "mean_absolute_difference_as_percent_of_the_mean_size": 1.7, "mean_absolute_difference_in_changes_between_members_as_percent_of_their_mean_size": 37.5}, "PBEsol against r²SCAN+rVV10": {"on_each_member's_sign": {"agree": 3, "disagree": 0}, "on_each_pair's_order": {"agree": 3, "disagree": 0}, "mean_difference": -0.233, "mean_absolute_difference_as_percent_of_the_mean_size": 0.4, "mean_absolute_difference_in_changes_between_members_as_percent_of_their_mean_size": 15.0}, "LDA against r²SCAN+rVV10": {"on_each_member's_sign": {"agree": 3, "disagree": 0}, "on_each_pair's_order": {"agree": 2, "disagree": 0, "too_close_to_tell": 1}, "mean_difference": -0.0333, "mean_absolute_difference_as_percent_of_the_mean_size": 1.8, "mean_absolute_difference_in_changes_between_members_as_percent_of_their_mean_size": 90.0}}}]}